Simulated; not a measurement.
{"material": "amorphous SiO₂/largely crystalline HfO₂ with an oxide layer of 75% Sc and 25% V", "family": "dipole layers between amorphous silica and largely crystalline hafnia", "design": {"dopant": "V", "codopant": "Sc", "share": 75}, "added_cations_1e14_per_cm2": {"Sc": 5.44, "V": 1.81}, "method": "Learned potentials made this structure. NEP89 quenched the two films, and PET-MAD relaxed them, and then, with every mass set to 25 u, melted the middle of the stack at 5000 K, held it at 3200 K for 4.5 ps, cooled it to 1400 K in 9 ps and then to 100 K, and relaxed it. r²SCAN at 500 eV (PAW, Γ point, dipole correction) then relaxed it for up to 12 steps, towards 0.12 eV/Å. Atoms tagged 0 stayed where the potentials put them, and those tagged 2 moved as one body. The undoped stacks' and crystalline oxides' values were calculated beforehand in the DFT code, with the same PAW files. A threshold shift is the vacuum step of a blank, which is the same stack with a layer of HfO₂, less this stack's.", "check_against_measurements": "This method missed its check: for six elements, differences between mean shifts were 0.32 V off, where 0.25 was allowed and predicting no change gives 0.44. That supports a large change's direction, and not its size. The other quantities are unchecked. Measured with Sc alone, in other stacks: −0.05 V for a whole film of its oxide, with fixed charge taken out (Adachi et al., ECS Transactions 11(4), 157, 2007). No measured shift was compared for V.", "limits": "There is no silicon channel, gate metal or fixed charge, and the layer was put at the interface by hand. The potentials have no explicit long-range electrostatics. PET-MAD's energies favour large dipoles more than r²SCAN's do, so it probably exaggerates differences between layers. The slab's free faces can set its gap. The melt's height is fixed by an assumed volume for each oxide, which the added thickness mostly repeats.", "note": "This is one small glass. Its step scatters from glass to glass by 0.6 to 1.2 V, depending on the layer, so only the mean of many is a prediction. A state's shares are as the DFT code divides it among the atoms, and another division would give other shares.", "zero_of_the_shifts": "The blank only adds HfO₂ to HfO₂, which should shift nothing, yet its vacuum step lies 0.26 ± 0.05 V from that of the stack with no layer, for an unknown cause. So the zero of these shifts is unsure by about that much, and those from the blank were mostly more negative than the measured ones. This layer's mean shift is negative from the blank and positive from the stack with no layer, so the calculation doesn't show which way it moves a threshold.", "threshold_shift_of_all_cells_V": {"mean": -0.195, "standard_error": 0.083, "cells": 126, "mean_from_the_stack_with_no_layer": 0.074}, "r2SCAN": {"vacuum_step_hafnia_less_silica_eV": -0.549, "slab_gap_eV": 1.599, "highest_filled_state_shares": {"O": 0.95, "Si": 0.0, "Hf": 0.05, "Sc": 0.0, "V": 0.0}, "lowest_empty_state_shares": {"O": 0.25, "Si": 0.01, "Hf": 0.01, "Sc": 0.02, "V": 0.72}, "threshold_shift_V": -0.846, "largest_force_left_eV_per_angstrom": 0.047, "dopants": {"Sc": {"effective_coordination_number": 5.08, "oxygen_bond_angstrom": 2.091, "share_of_its_oxygens_on_Si": 0.38, "share_of_its_oxygens_on_Hf": 0.58}, "V": {"effective_coordination_number": 3.73, "oxygen_bond_angstrom": 1.717, "share_of_its_oxygens_on_Si": 0.25, "share_of_its_oxygens_on_Hf": 0.38}}, "Si_O_Si_bridges": 42, "oxygens_on_one_Si": 12, "O_O_bonds": 0}, "structure_from_the_learned_potentials": {"cell_angstrom": [10.5, 10.5, 29.0], "elements": "O O Si O Si O O O O O Si Si O O O O O O O Si O O Si O O O O O Si O O O O Si O Si O Si O O Si O O O Si O O O Si O Si Si Si Si Si O O O O O O O O O Si Si Si Si O Si O Si O O O Hf O O O O O O O Hf Hf O O O O O Hf Hf O O O O O O Hf Hf O O Hf O Hf O O Hf Hf O Hf Hf O O Hf O Hf O O Hf O O O O O O Hf O Hf O O Hf O O O Hf O Hf Hf O O Hf Hf O O O O Sc O O O V O Sc O Sc O O O Sc O O Sc V O Sc", "tags": "1110110010000111110001001100101010111010100110110100000000110000011111112122121211122221112122111121111112211221122212222121222211221112112221121111111111111111111111", "positions_angstrom": [[9.034, 2.115, 13.489], [10.164, 4.582, 9.415], [1.231, 0.666, 9.261], [2.556, 7.418, 8.707], [8.9, 0.931, 12.321], [4.447, 9.557, 16.369], [2.048, 0.667, 7.88], [3.734, 3.728, 5.946], [1.272, 9.629, 9.812], [0.396, 8.59, 7.662], [4.088, 7.032, 8.356], [5.14, 9.681, 6.827], [4.251, 5.845, 7.269], [1.764, 1.905, 13.165], [7.103, 10.239, 15.956], [7.917, 4.368, 12.415], [0.354, 7.198, 9.943], [0.602, 5.147, 11.706], [7.866, 5.01, 7.557], [4.957, 4.532, 6.631], [5.914, 10.472, 8.029], [8.209, 10.454, 9.324], [1.022, 4.642, 8.52], [4.654, 8.32, 7.567], [5.332, 9.571, 13.733], [6.385, 8.794, 10.161], [7.579, 8.41, 7.858], [7.849, 2.363, 8.297], [8.849, 3.763, 13.578], [9.134, 9.117, 5.785], [10.281, 4.356, 14.052], [1.551, 3.405, 7.608], [7.047, 4.402, 9.937], [1.189, 8.236, 9.01], [3.798, 0.653, 12.023], [10.213, 5.83, 10.494], [4.299, 8.482, 11.732], [7.139, 3.821, 8.377], [2.755, 5.794, 12.526], [9.204, 5.132, 5.414], [2.274, 4.816, 11.347], [6.347, 9.361, 5.752], [3.873, 10.435, 6.154], [2.175, 4.951, 9.678], [3.986, 9.709, 12.828], [7.524, 7.031, 5.671], [6.34, 6.519, 11.683], [10.3, 1.335, 8.868], [2.306, 0.413, 6.296], [1.845, 1.523, 10.456], [7.704, 5.474, 6.009], [7.001, 9.549, 8.852], [0.225, 5.644, 5.802], [2.143, 3.384, 6.066], [7.676, 8.526, 6.232], [5.615, 3.677, 7.848], [6.231, 4.824, 5.602], [2.024, 1.841, 5.563], [4.814, 6.727, 9.738], [8.764, 1.793, 10.946], [0.423, 7.21, 5.346], [0.58, 5.734, 7.396], [1.295, 9.807, 5.63], [1.266, 4.502, 5.237], [0.193, 8.676, 6.071], [5.446, 7.679, 10.892], [7.417, 5.356, 11.204], [8.77, 1.45, 9.339], [8.734, 6.246, 10.91], [5.866, 9.999, 17.0], [3.061, 3.399, 11.565], [2.651, 1.829, 11.835], [9.173, 6.989, 21.928], [0.75, 0.253, 15.191], [7.424, 9.742, 23.702], [5.676, 8.453, 23.322], [0.621, 8.525, 19.273], [2.178, 4.469, 21.738], [3.857, 5.597, 20.176], [3.927, 2.059, 23.76], [7.322, 7.51, 15.4], [7.749, 2.124, 16.682], [9.102, 2.748, 19.294], [9.18, 3.21, 23.326], [0.425, 0.625, 22.228], [5.681, 4.461, 21.741], [0.429, 2.059, 23.755], [5.614, 0.859, 17.842], [0.426, 5.705, 20.079], [7.665, 0.247, 20.005], [9.174, 8.454, 23.32], [9.359, 9.554, 19.548], [3.921, 9.743, 23.696], [7.425, 7.302, 23.748], [6.244, 3.036, 19.308], [3.734, 0.665, 20.002], [3.916, 3.838, 18.293], [6.11, 8.63, 17.836], [7.425, 5.87, 22.222], [7.434, 1.676, 18.692], [0.372, 4.162, 18.145], [3.085, 1.814, 16.223], [5.6, 4.866, 19.542], [2.014, 2.676, 19.344], [4.095, 7.72, 17.444], [3.922, 7.304, 23.748], [3.925, 4.499, 23.694], [2.163, 4.69, 19.482], [0.351, 1.972, 18.439], [0.421, 9.745, 23.692], [3.924, 5.872, 22.222], [7.164, 9.172, 14.255], [7.446, 5.633, 20.052], [7.429, 2.057, 23.763], [3.926, 0.625, 22.234], [0.427, 4.5, 23.689], [7.411, 7.034, 17.302], [5.679, 9.712, 21.743], [2.176, 6.992, 21.924], [5.68, 3.208, 23.328], [2.178, 1.74, 21.94], [8.512, 5.294, 17.618], [5.675, 6.986, 21.932], [9.375, 0.398, 17.908], [2.173, 9.715, 21.738], [9.178, 4.464, 21.738], [2.178, 3.211, 23.324], [5.678, 1.736, 21.947], [3.631, 4.846, 16.412], [4.065, 6.572, 15.759], [9.176, 1.74, 21.942], [7.427, 0.622, 22.235], [8.805, 8.067, 18.263], [2.145, 4.393, 15.186], [6.281, 2.066, 14.339], [2.174, 8.456, 23.317], [2.161, 8.444, 16.778], [3.649, 1.771, 18.322], [0.424, 5.874, 22.216], [7.43, 4.498, 23.696], [9.169, 9.715, 21.742], [9.227, 4.745, 19.508], [2.246, 9.714, 19.66], [0.426, 7.304, 23.744], [0.604, 7.942, 13.536], [0.341, 0.516, 20.069], [7.755, 10.393, 12.708], [9.252, 0.714, 15.936], [2.504, 6.005, 17.867], [0.236, 6.3, 15.944], [9.282, 9.512, 14.63], [6.723, 3.016, 15.526], [8.053, 4.118, 14.978], [1.589, 2.442, 14.995], [10.47, 2.377, 16.36], [1.242, 5.882, 13.891], [10.291, 10.481, 12.412], [3.518, 8.346, 19.21], [2.677, 9.617, 13.831], [9.92, 4.565, 16.29], [2.006, 0.467, 17.99], [5.398, 3.906, 16.063], [0.851, 7.27, 17.587], [0.355, 9.565, 13.8], [5.593, 6.154, 17.95], [2.589, 10.194, 15.901]]}, "structure_after_r2SCAN": {"cell_angstrom": [10.5, 10.5, 29.0], "elements": "O O Si O Si O O O O O Si Si O O O O O O O Si O O Si O O O O O Si O O O O Si O Si O Si O O Si O O O Si O O O Si O Si Si Si Si Si O O O O O O O O O Si Si Si Si O Si O Si O O O Hf O O O O O O O Hf Hf O O O O O Hf Hf O O O O O O Hf Hf O O Hf O Hf O O Hf Hf O Hf Hf O O Hf O Hf O O Hf O O O O O O Hf O Hf O O Hf O O O Hf O Hf Hf O O Hf Hf O O O O Sc O O O V O Sc O Sc O O O Sc O O Sc V O Sc", "tags": "1110110010000111110001001100101010111010100110110100000000110000011111112122121211122221112122111121111112211221122212222121222211221112112221121111111111111111111111", "positions_angstrom": [[9.017, 2.138, 13.439], [10.162, 4.573, 9.41], [1.212, 0.665, 9.238], [2.556, 7.418, 8.707], [8.864, 1.001, 12.215], [4.319, 9.784, 16.142], [2.048, 0.667, 7.88], [3.734, 3.728, 5.946], [1.288, 9.637, 9.808], [0.396, 8.59, 7.662], [4.088, 7.032, 8.356], [5.14, 9.681, 6.827], [4.251, 5.845, 7.269], [1.726, 1.963, 13.016], [6.989, 10.396, 15.69], [7.97, 4.361, 12.276], [0.346, 7.208, 9.928], [0.623, 5.18, 11.656], [7.866, 5.01, 7.557], [4.957, 4.532, 6.631], [5.914, 10.472, 8.029], [8.184, 10.463, 9.365], [1.022, 4.642, 8.52], [4.654, 8.32, 7.567], [5.246, 9.622, 13.565], [6.375, 8.78, 10.144], [7.579, 8.41, 7.858], [7.849, 2.363, 8.297], [8.883, 3.8, 13.46], [9.134, 9.117, 5.785], [10.329, 4.355, 13.929], [1.551, 3.405, 7.608], [7.013, 4.436, 9.903], [1.189, 8.236, 9.01], [3.77, 0.701, 11.867], [10.201, 5.843, 10.464], [4.218, 8.498, 11.602], [7.139, 3.821, 8.377], [2.788, 5.911, 12.397], [9.204, 5.132, 5.414], [2.301, 4.874, 11.285], [6.347, 9.361, 5.752], [3.873, 10.435, 6.154], [2.187, 4.985, 9.629], [3.899, 9.751, 12.669], [7.524, 7.031, 5.671], [6.333, 6.542, 11.67], [10.273, 1.276, 8.797], [2.306, 0.413, 6.296], [1.804, 1.621, 10.36], [7.704, 5.474, 6.009], [7.001, 9.549, 8.852], [0.225, 5.644, 5.802], [2.143, 3.384, 6.066], [7.676, 8.526, 6.232], [5.615, 3.677, 7.848], [6.231, 4.824, 5.602], [2.024, 1.841, 5.563], [4.827, 6.694, 9.718], [8.777, 1.906, 10.872], [0.423, 7.21, 5.346], [0.58, 5.734, 7.396], [1.295, 9.807, 5.63], [1.266, 4.502, 5.237], [0.193, 8.676, 6.071], [5.416, 7.677, 10.863], [7.406, 5.393, 11.148], [8.766, 1.45, 9.307], [8.72, 6.287, 10.851], [5.752, 10.204, 16.746], [3.097, 3.464, 11.5], [2.647, 1.897, 11.719], [9.043, 7.268, 21.634], [0.64, 0.405, 14.963], [7.293, 10.02, 23.408], [5.546, 8.732, 23.028], [0.497, 8.772, 19.028], [2.047, 4.748, 21.444], [3.738, 5.85, 19.888], [3.797, 2.338, 23.466], [7.255, 7.622, 15.2], [7.639, 2.281, 16.386], [8.987, 2.984, 19.0], [9.049, 3.489, 23.032], [0.294, 0.904, 21.933], [5.551, 4.74, 21.447], [0.299, 2.338, 23.461], [5.516, 1.079, 17.564], [0.3, 5.978, 19.773], [7.539, 0.491, 19.721], [9.044, 8.732, 23.026], [9.235, 9.787, 19.278], [3.79, 10.022, 23.402], [7.294, 7.58, 23.454], [6.157, 3.271, 19.028], [3.618, 0.907, 19.72], [3.837, 4.063, 18.052], [5.994, 8.834, 17.583], [7.295, 6.149, 21.928], [7.333, 1.905, 18.407], [0.27, 4.383, 17.906], [2.99, 2.006, 15.983], [5.474, 5.085, 19.282], [1.918, 2.916, 19.056], [3.961, 7.952, 17.207], [3.792, 7.582, 23.454], [3.795, 4.777, 23.4], [2.048, 4.927, 19.22], [0.25, 2.183, 18.188], [0.29, 10.023, 23.398], [3.793, 6.151, 21.928], [7.091, 9.264, 14.056], [7.317, 5.908, 19.739], [7.299, 2.336, 23.469], [3.795, 0.904, 21.94], [0.296, 4.779, 23.395], [7.288, 7.22, 17.105], [5.549, 9.99, 21.449], [2.046, 7.27, 21.63], [5.549, 3.486, 23.034], [2.048, 2.018, 21.646], [8.414, 5.501, 17.36], [5.544, 7.264, 21.638], [9.262, 0.602, 17.647], [2.042, 9.994, 21.444], [9.047, 4.743, 21.444], [2.048, 3.49, 23.03], [5.548, 2.015, 21.652], [3.62, 5.106, 16.186], [3.89, 6.846, 15.481], [9.046, 2.018, 21.648], [7.296, 0.901, 21.941], [8.696, 8.276, 18.013], [2.157, 4.572, 14.982], [6.232, 2.313, 14.002], [2.044, 8.734, 23.023], [2.013, 8.678, 16.579], [3.55, 2.004, 18.05], [0.294, 6.153, 21.922], [7.299, 4.776, 23.402], [9.039, 9.993, 21.447], [9.104, 4.975, 19.249], [2.127, 9.947, 19.385], [0.295, 7.583, 23.45], [0.537, 8.032, 13.302], [0.22, 0.766, 19.793], [7.676, 10.499, 12.536], [9.173, 0.89, 15.667], [2.404, 6.236, 17.614], [0.204, 6.456, 15.695], [9.226, 9.601, 14.433], [6.652, 3.209, 15.24], [8.043, 4.279, 14.789], [1.488, 2.672, 14.778], [10.377, 2.556, 16.14], [1.248, 6.028, 13.772], [10.241, 10.559, 12.221], [3.405, 8.578, 18.973], [2.563, 9.696, 13.633], [9.841, 4.747, 16.091], [1.884, 0.697, 17.729], [5.34, 4.112, 15.78], [0.726, 7.473, 17.382], [0.302, 9.647, 13.611], [5.429, 6.34, 17.642], [2.466, 10.412, 15.688]]}, "run_times": ["melt and quench of 2 cells with the learned potential PET-MAD, 64 runs (166 atoms): 2,687 to 6,491 s each on 4 vCPUs (AMD EPYC, Intel Xeon).", "r²SCAN relaxation, 128 runs (166 atoms): 112 to 1,077 s each on 16 vCPUs (AMD EPYC, Intel Xeon).", "HSE06 single point, 4 runs (166 atoms): 555 to 1,062 s each on 16 vCPUs (AMD EPYC, Intel Xeon)."]}